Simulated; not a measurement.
{"formula": "La5Ge3", "space_group": "P6_3/mcm", "property": "relaxed structure and ground state", "method": {"name": "r²SCAN+rVV10", "program": "dft", "in_general": "The crystal is relaxed with density functional theory in a plane-wave PAW code, using r²SCAN+rVV10, with spin. That is r²SCAN, a meta-GGA functional, with the nonlocal rVV10 term for dispersion forces. DFT starts from a learned potential's guess (PET-MAD or PET-OMat) where that lies near the starting structure, and from the starting structure too where the guess goes far. A few collinear magnetic orders are tried wherever a moment survives, and the relaxation keeps the starting symmetry unless such an order lowers it. All this is at 0 K, for perfectly ordered crystals, without zero-point energy, spin–orbit coupling or a Hubbard U."}, "values": {"volume_Å3_per_atom": 30.22, "density_g_per_cm3": 6.27, "formation_energy_eV_per_atom": -0.818, "cohesive_energy_eV_per_atom": 4.98, "band_gap_eV": 0.0, "magnetic_order": "ferromagnetic", "net_spin_moment_μB_per_formula_unit": 1.46, "largest_atomic_spin_moment_μB": 0.15}, "structure": {"cell": {"a": 9.003, "c": 6.887}, "sites": [["La", "4d", "1/3", "2/3", 0], ["La", "6g", 0.2507, 0, 0.25], ["Ge", "6g", 0.6094, 0, 0.25]], "relaxed_in": "r²SCAN+rVV10", "starting_structure": "a calculated one from the Materials Project", "before_relaxation": {"space_group": "P6_3/mcm", "cell": {"a": 9.016, "c": 6.963}, "sites": [["La", "4d", "1/3", "2/3", 0], ["La", "6g", 0.2494, 0, 0.25], ["Ge", "6g", 0.6082, 0, 0.25]]}}, "notes_on_the_results": {"notes": ["Relaxed La₅Ge₃: space group P6_3/mcm, 16 atoms in the primitive cell, 30.22 Å³ per atom, 6.27 g/cm³", "Neighbours: La1 has 6 Ge at 3.27 Å and 8 La (2 at 3.44 and 6 at 3.84 Å). La2 has 5 Ge (2 at 3.09, 1 at 3.23 and 2 at 3.67 Å) and 6 La (4 at 3.84 and 2 at 3.91 Å). Ge has 9 La (7 at 3.09 to 3.27 and 2 at 3.67 Å). The shortest Ge–Ge distance is 3.97 Å.", "Formation energy: −0.818 eV per atom, from double hcp La (space group P6_3/mmc) and Ge (space group Fd-3m).", "Magnetism: undecided, since a rougher run with opposed spins, which are slight within the atomic spheres, ended near or below parallel spins and wasn't followed up. The results here are for the lowest of the other states, which is ferromagnetic, with a net moment of 1.46 μB per formula unit (μ₀M = 0.070 T). The moments within atomic spheres, whose radii are about 0.4 of each atom's shortest bond and so grow with it, are La1 0.15, La2 0.10 μB. DFT often gives a metal weak moments that the real one lacks, so these may not be real.", "No state is clearly lower than this one, of those found from 13 collinear starts. On the structure relaxed from parallel spins, rougher runs with fewer k-points give the states these energies in meV per La: parallel, 0; no moments, +6.8. With each relaxed and with the full k-points, the best other state lies 5.4 meV per La higher. One rougher run, whose opposed spins are slight within the atomic spheres, ended 3.6 meV per La above parallel spins, and isn't counted among the other states. So their lead may be smaller, and none is counted.", "Band gap (r²SCAN+rVV10): none, so it is a metal. The density of states at the Fermi level, averaged over about 0.1 eV, is 0.68 per eV per atom. Its spin polarisation is 29%, in favour of the majority spin."]}, "run_times": {"this_calculation": ["r²SCAN+rVV10 single point, 2 runs (16 atoms): 13 s (80 k-points, light settings) and 52 s (36 k-points, spin-polarised) on 4 vCPUs.", "r²SCAN+rVV10 single point, 15 runs: from 14 s (16 atoms, 80 k-points, spin-polarised, light settings) to 66 s (32 atoms, 48 k-points, spin-polarised, light settings) on 16 vCPUs, summing to 8.4 min.", "r²SCAN+rVV10 relaxation, 2 runs (16 atoms, 5 steps): 10 s (96 k-points) and 55 s (150 k-points, spin-polarised) on 16 vCPUs.", "r²SCAN+rVV10 single point with band energies (16 atoms, 252 k-points, bands at 68 k-points, spin-polarised): 46 s on 16 vCPUs (AMD EPYC).", "Together these used 2.8 vCPU-hours."]}}